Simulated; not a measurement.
{"formula": "Ba2ScPuO6", "space_group": "Fm-3m", "property": "orbital make-up of the electronic states", "method": {"name": "r²SCAN+U (U = 1 eV on Pu), with Löwdin's projections of the states", "program": "dft", "known_error": "We haven't tested it with a U on an f shell, and without a U another choice of orbitals often changes a share by 10 to 60% of itself, and typically moves a centre by 0.1 eV, or by 0.3 for an early metal's d and 0.7 for a metal's p."}, "notes": ["The DFT code projects the states on free atoms' orbitals, made orthogonal by Löwdin's method, and our own script averages over energy, so counts and shares are approximate.", "A shell's centre is the mean energy of the middle 80% of its filled states, over all its element's atoms, and its marks are the means around their 10% and 90% points. Its count includes its share of the bonds, so a formally empty shell has one too.", "What a shell has below the lowest energy that is counted, as in the 2s bands of N, O and F, is left out, so its count can be short.", "Energies are from the valence-band top, and states are counted down to −12 eV, or −17 for Ba 5p. A shell may have gaps between its marks, so its centre is a mean and needn't be a level. Weight in a distant band can pull a mark far out, and the centre too.", "The U lowers the filled states of the shell that it acts on and raises the empty ones, so these figures depend on its size.", "In reality the 5f states of Pu are much changed by spin–orbit coupling and by correlation, which are left out, so their figures are only a rough guide.", "The shares of the highest filled and the lowest empty state are means over any states that are degenerate with them. Those within 0.3 eV can differ, since a flatter band nearby can outweigh that state.", "The rest of the states lies in shells that aren't named, such as most elements' outer s, or in no orbital, as between the atoms. Most metals' empty p shells aren't projected on, so their neighbours' counts and shares take in part of that weight.", "The empty d shell of Ba is projected on for the shares, and not for the counts.", "The d shells of Ba, Sc and Pu are wide enough to take in part of the neighbours' states, so their weight in the filled states can be too high.", "These states are calculated without spin–orbit coupling, which would split Ba 5p.", "The remaining notes are on the crystal's structure and ground state.", "r²SCAN+U can choose the wrong magnetic order, or give one to a crystal that really has none."], "caution": "The crystal's structure or ground state is in some doubt; see the notes after the results.", "structure": {"cell": {"a": 8.475}, "sites": [["Ba", "8c", 0.25, 0.25, 0.25], ["Sc", "4a", 0, 0, 0], ["Pu", "4b", 0.5, 0.5, 0.5], ["O", "24e", 0.2485, 0, 0]], "relaxed_in": "r²SCAN+U (U = 1 eV on Pu)", "starting_structure": "a calculated one from the Alexandria database"}, "values": {"filled_shells": {"Ba 5p": {"electrons_per_atom": 5.9, "centre_eV": -11.28, "lower_mark_eV": -11.5, "upper_mark_eV": -10.6}, "Sc 3d": {"electrons_per_atom": 1.2, "centre_eV": -2.76, "lower_mark_eV": -3.9, "upper_mark_eV": -1.5}, "Pu 6d": {"electrons_per_atom": 1.7, "centre_eV": -3.16, "lower_mark_eV": -7.2, "upper_mark_eV": -2.4}, "Pu 5f": {"electrons_per_atom": 4.7, "centre_eV": -1.7, "lower_mark_eV": -3.0, "upper_mark_eV": -0.2}, "O 2p": {"electrons_per_atom": 4.9, "centre_eV": -2.17, "lower_mark_eV": -3.5, "upper_mark_eV": -0.7}}, "shares_within_0.3_eV_of_the_valence_band_top_percent": {"O 2p": 49, "Pu 5f": 45, "Ba 5d": 3, "Sc 3d": 1, "the rest": 2}, "shares_within_0.3_eV_of_the_conduction_band_bottom_percent": {"Pu 5f": 99, "Ba 5d": 1, "the rest": 1}, "shares_of_the_highest_filled_state_percent": {"O 2p": 57, "Pu 5f": 40, "the rest": 3}, "shares_of_the_lowest_empty_state_percent": {"Pu 5f": 98, "Ba 5d": 1, "the rest": 1}}, "ground_state": {"method": "r²SCAN+U", "program": "dft", "energy_above_hull_meV_per_atom": 0, "magnetic_order": "antiferromagnetic"}, "notes_on_the_results": {"notes": ["The highest energy at which Ba 5p holds most of the states is −11.04 eV, and the next band begins 6.90 eV above that.", "The remaining notes are on the crystal's structure and ground state.", "The ground state's moments on plutonium are the spins alone, without the orbital moments that spin–orbit coupling brings. The real moments on plutonium, and their order, may be quite different, or they may vanish.", "The electrons with a U may settle in several states, and this is the lowest that a search found in this cell."]}, "run_times": {"this_property": ["r²SCAN+U single point with density of states, 2 runs (20 atoms, 5×5×5 k-mesh, 11×11×11 k-mesh for the density of states, spin-polarised): 53 s to 1.7 min each on 16 vCPUs.", "Of these, the runs added for the analysis of the shells (methods run: r²SCAN+U) used 27 vCPU-minutes.", "Of these, the runs added for the analysis of the band edges (methods run: r²SCAN+U) used 14 vCPU-minutes.", "A calculation may also rest on runs that weren't added for it."]}}